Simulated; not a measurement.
{"material": "I4/mcm Nb₅Si₃(100) on P6/mmm ThNi₂(10-11)", "family": "joints between two conductors", "design": {"substrate": "ThNi2", "film": "Nb5Si3", "fit": 1}, "method": "One abrupt interface between two stoichiometric slabs in vacuum, at 0 K, with the film strained to the substrate. Indices are on the axes of each space group's standard setting. Each crystal was relaxed beforehand in r²SCAN+rVV10 in VASP. The learned potential PET-MAD ranked its faces and endings, and with D3 chose the arrangement, and but for magnetic metals and some other magnets set the film's thinning and inner displacements and each slab's far face, which DFT holds as they are. r²SCAN+rVV10 in our DFT code (PAW, 480 eV, dipole correction) relaxed up to 6 Å on each side of the interface, and the same atoms of each slab alone, for up to three pairs of endings. The values are those of the pair with the highest work of separation less the cost of its two cuts, which is the potential's less what the bare slabs gain in DFT.", "check_against_measurements": {"summary": "The works were compared with published values for 30 pairs. The 6 pairs of solid elements, whose values rest on estimated surface energies, were 0.27 J/m² off (root mean square), but the 24 of a metal on a carbide, nitride or boride, mostly measured as liquid drops and then raised by 28% (the median by which the solid metals' calculated surface energies exceed their liquids' measured surface tensions), were 1.3 J/m² too high on average, and their differences hardly beat predicting none (1.15 against 1.26 J/m²). The work functions of 41 faces, nearly all of elements, were 0.31 eV off, and 0.11 eV too low on average. Works between other compounds, and the distance, are unchecked. About a fifth of the library was added after this comparison: most of its magnets, ordered alloys and semimetals, every crystal of over 24 atoms, and those with Pr, Nd or a noble gas.", "properties": {"work of separation": {"bar": "missed, with an error in a change of 1.18 J/m², against a bar of 0.45 and 1.44 for predicting no change", "least_change_taken_as_resolved": "1.45 J/m²"}, "contact potential": {"bar": "missed, with an error in a change of 0.41 eV, against a bar of 0.30 and 0.82 for predicting no change", "least_change_taken_as_resolved": "0.45 eV"}}}, "warnings": ["Nothing tests how far the two crystals would react in time, or whether this interface could be grown. Other faces, endings or oxygen contents can give very different values."], "caution": "Some of these results are doubtful; see the notes after them.", "substrate": {"formula": "ThNi2", "space_group": "P6/mmm", "lattice_lengths_A": [4.066, 4.066, 3.759], "face": "(10-11)", "cells_in_the_ending": 1, "outer_planes_before_relaxing": "Ni, Th at 0.4 Å, Ni at 0.9 Å, Ni at 2.6 Å", "on_the_relaxed_bare_face": "each element's outermost atom lies at a depth of 0.0 Å for Ni and 0.0 Å for Th", "bare_work_function_eV": 3.35}, "film": {"formula": "Nb5Si3", "space_group": "I4/mcm", "lattice_lengths_A": [10.031, 10.031, 5.051], "face": "(100)", "cells_in_the_ending": 1, "outer_planes_before_relaxing": "Nb₂, Si₂ at 0.5 Å, Nb₂ at 1.4 Å, Nb₂Si₂ at 2.2 Å", "on_the_relaxed_bare_face": "each element's outermost atom lies at a depth of 0.0 Å for Nb and 0.4 Å for Si", "note": "The lattice lengths are the unstrained crystal's, and the bare levels the strained film's.", "bare_work_function_eV": 4.4}, "fit": "2 cells of Nb₅Si₃(100) on 5 of ThNi₂(10-11), with [001] along [10-1-2], in 104.7 Å² and 171 atoms; the film is strained by +2.0% and +1.3% in the plane and −0.7% along its normal", "values": {"work_of_separation_J_per_m2": 3.53, "shortest_distance_across_A": 2.24, "contact_potential_eV": 1.04}, "standard_errors": {"work_of_separation_J_per_m2": 0.04, "contact_potential_eV": 0.17, "shortest_distance_across_A": 0.03}, "definitions": {"work_of_separation_J_per_m2": "The energy to part the interface into two relaxed slabs, with the film still strained.", "shortest_distance_across_A": "The shortest distance between an atom of the substrate and one of the film.", "contact_potential_eV": "The film's work function less the substrate's, on the bare faces that join.", "standard_errors": "Rough allowances for tied endings, a field in a slab, charge in r²SCAN's bands or a semimetal's gap on the k-mesh. They aren't statistical, and leave out the method's own error."}, "search": ["the learned potential PET-MAD, with D3's dispersion, relaxed 30 placings of 3 pairs of endings, and has a work of separation of 3.57 J/m² for this one", "ThNi₂ ends, before relaxing and in one cell of its face, in Ni, Th at 0.4 Å, Ni at 0.9 Å, Ni at 2.6 Å", "Nb₅Si₃ ends, before relaxing and in one cell of its face, in Nb₂, Si₂ at 0.5 Å, Nb₂ at 1.4 Å, Nb₂Si₂ at 2.2 Å"], "other_endings": ["in the same DFT with Nb₅Si₃ ending in Nb₂, Nb₂Si₂ at 0.8 Å, Nb₂ at 1.5 Å, Si₂ at 2.4 Å, which ranks 0.23 J/m² behind: contact potential +0.70 eV and work of separation 3.45 J/m², with a bare work function of 4.05 eV for Nb₅Si₃ and Si–Ni nearest across (its joined cell's furthest atom, of Ni, moved 1.46 Å; less sure, for a rearranged joined cell)", "in the same DFT with Nb₅Si₃ ending in Si₂, Nb₂ at 0.5 Å, Nb₂ at 1.2 Å, Si₂ at 1.7 Å, which ranks 0.30 J/m² behind: contact potential +1.22 eV and work of separation 3.38 J/m², with a bare work function of 4.57 eV for Nb₅Si₃ and Si–Ni nearest across (its joined cell's furthest atom, of Ni, moved 1.47 Å; less sure, for a rearranged joined cell)", "another pair of endings ties with the first, in this ranking or in the potential's alone, so its values could have come first"], "bonding": "shortest distance across 2.24 Å (Si–Ni, the film's atom first); contacts within 1.17 times their covalent radii and 0.7 Å of both atoms' shortest: Si–Ni 7.6 per nm² at 2.24–2.75 Å, Nb–Ni 20.1 per nm² at 2.45–3.26 Å, Nb–Th 3.8 per nm² at 2.85–3.53 Å, Si–Th 1.0 per nm² at 3.03 Å", "structure": {"cell_A": [[0.0, 10.301, 0.0], [-10.164, 5.15, 0.0], [0.0, 0.0, 40.32]], "symbols": "Ni Th Ni Ni Th Ni Ni Th Ni Ni Th Ni Ni Th Ni Ni Th Ni Ni Th Ni Ni Th Ni Ni Th Ni Ni Th Ni Ni Th Ni Ni Th Ni Ni Th Ni Ni Th Ni Ni Th Ni Ni Th Ni Ni Th Ni Ni Th Ni Ni Th Ni Ni Th Ni Ni Th Ni Ni Th Ni Ni Th Ni Ni Th Ni Ni Th Ni Nb Nb Si Si Nb Nb Nb Nb Si Si Nb Nb Si Si Nb Nb Nb Nb Si Si Nb Nb Nb Nb Si Si Nb Nb Si Si Nb Nb Nb Nb Si Si Nb Nb Nb Nb Si Si Nb Nb Si Si Nb Nb Nb Nb Si Si Nb Nb Nb Nb Si Si Nb Nb Si Si Nb Nb Nb Nb Si Si Nb Nb Nb Nb Si Si Nb Nb Si Si Nb Nb Nb Nb Si Si Nb Nb Nb Nb Si Si Nb Nb Si Si Nb Nb", "substrate_atoms": 75, "positions_from_the_learned_potential_A": [[-6.08, 12.75, 7.23], [-4.04, 10.8, 7.26], [-4.05, 3.55, 7.64], [-6.07, 10.49, 9.2], [-6.08, 3.13, 9.86], [-4.04, 11.21, 10.2], [-4.07, 2.51, 11.9], [-6.1, 10.64, 12.33], [-6.1, 3.31, 12.75], [-5.79, 4.93, 14.36], [-3.83, 2.64, 14.89], [-6.2, 11.53, 15.58], [-5.58, 12.03, 17.89], [-8.23, 10.97, 17.7], [-3.73, 3.29, 17.74], [-4.05, 7.6, 7.23], [-2.01, 5.65, 7.26], [-2.02, 8.71, 7.64], [-4.04, 5.34, 9.2], [-4.05, 8.29, 9.86], [-2.0, 6.05, 10.2], [-2.03, 7.66, 11.9], [-4.07, 5.49, 12.33], [-4.07, 8.46, 12.75], [-4.55, 10.09, 14.44], [-1.98, 7.93, 14.84], [-4.0, 6.14, 15.93], [-5.71, 6.93, 17.68], [-5.98, 4.34, 16.87], [-1.51, 9.95, 17.22], [-2.02, 2.45, 7.23], [-10.14, 5.65, 7.26], [-10.15, 8.71, 7.64], [-2.0, 10.49, 9.2], [-2.02, 3.13, 9.86], [-10.13, 6.05, 10.2], [-0.0, 2.51, 11.9], [-2.03, 10.64, 12.33], [-2.03, 3.31, 12.75], [-2.12, 5.1, 14.36], [-10.12, 7.75, 14.75], [-2.36, 10.7, 15.11], [-1.78, 1.97, 16.92], [-4.66, 9.41, 17.04], [-9.93, 8.67, 17.39], [-10.15, 12.75, 7.23], [-8.11, 10.8, 7.26], [-8.12, 13.86, 7.64], [-10.13, 10.49, 9.2], [-10.15, 13.44, 9.86], [-8.1, 11.21, 10.2], [-8.13, 12.81, 11.9], [-10.16, 10.64, 12.33], [-10.16, 13.61, 12.75], [-0.05, 9.95, 15.09], [-8.25, 13.06, 14.73], [-9.9, 10.85, 15.29], [-0.02, 7.91, 17.16], [-1.68, 5.3, 16.97], [-7.29, 13.7, 18.9], [-8.11, 7.6, 7.23], [-6.07, 5.65, 7.26], [-6.08, 8.71, 7.64], [-8.1, 5.34, 9.2], [-8.12, 8.29, 9.86], [-6.07, 6.05, 10.2], [-6.1, 7.66, 11.9], [-8.13, 5.49, 12.33], [-8.13, 8.46, 12.75], [-7.76, 9.96, 14.67], [-6.08, 7.64, 14.63], [-8.0, 5.74, 15.34], [-7.66, 8.15, 16.6], [-9.07, 5.84, 17.81], [-7.12, 8.45, 18.94], [-2.01, 10.88, 33.09], [-3.44, 3.16, 33.09], [-9.64, 5.73, 32.65], [-5.97, 3.16, 32.65], [-4.89, 5.74, 31.89], [-0.55, 3.16, 31.88], [-7.8, 7.03, 31.14], [-7.81, 4.45, 31.14], [-2.72, 1.88, 31.01], [-2.72, 9.6, 31.01], [-0.53, 0.59, 30.25], [-4.92, 3.16, 30.25], [-6.14, 5.74, 29.49], [-9.47, 8.31, 29.49], [-3.52, 5.74, 28.87], [-1.93, 3.16, 28.87], [-7.03, 13.47, 28.31], [-8.58, 5.74, 28.31], [-4.39, 3.16, 27.74], [-1.06, 0.59, 27.74], [-10.03, 8.31, 26.86], [-5.59, 5.74, 26.86], [-2.72, 9.6, 26.11], [-2.72, 1.88, 26.11], [-7.81, 4.45, 26.11], [-7.81, 7.03, 26.11], [-5.59, 3.17, 25.35], [-10.03, 5.74, 25.35], [-1.06, 3.17, 24.47], [-4.39, 5.74, 24.47], [-8.57, 8.32, 23.93], [-7.03, 5.74, 23.93], [-1.94, 10.86, 23.33], [-3.51, 3.17, 23.35], [-9.49, 5.76, 22.79], [-6.13, 3.17, 22.72], [-4.97, 5.72, 21.91], [-0.47, 3.17, 21.93], [-7.82, 7.03, 21.2], [-7.88, 4.44, 21.17], [-2.75, 1.89, 21.23], [-2.75, 9.56, 21.13], [-0.56, 0.53, 20.42], [-4.96, 3.16, 20.25], [-6.23, 5.71, 19.56], [-9.39, 8.46, 19.57], [-3.65, 5.77, 19.04], [-1.76, 3.08, 19.18], [-2.01, 5.73, 33.09], [-3.44, 8.31, 33.09], [-9.64, 10.88, 32.65], [-5.97, 8.32, 32.65], [-4.89, 10.89, 31.89], [-0.55, 8.31, 31.88], [-7.8, 12.18, 31.14], [-7.81, 9.6, 31.14], [-2.72, 7.03, 31.01], [-2.72, 4.45, 31.01], [-0.53, 5.74, 30.25], [-4.92, 8.31, 30.25], [-6.14, 10.89, 29.49], [-9.47, 13.46, 29.49], [-3.52, 10.89, 28.87], [-1.93, 8.31, 28.87], [-7.03, 8.32, 28.31], [-8.58, 10.89, 28.31], [-4.39, 8.31, 27.74], [-1.06, 5.74, 27.74], [-10.03, 13.46, 26.86], [-5.59, 10.89, 26.86], [-2.72, 4.45, 26.11], [-2.72, 7.03, 26.11], [-7.81, 9.6, 26.11], [-7.81, 12.18, 26.11], [-5.59, 8.32, 25.35], [-10.03, 10.89, 25.35], [-1.06, 8.32, 24.47], [-4.39, 10.89, 24.47], [-8.58, 13.46, 23.92], [-7.03, 10.9, 23.93], [-1.95, 5.73, 23.32], [-3.49, 8.3, 23.32], [-9.49, 10.92, 22.76], [-6.11, 8.28, 22.77], [-4.92, 10.87, 21.95], [-0.51, 8.3, 21.89], [-7.8, 12.16, 21.12], [-7.77, 9.63, 21.22], [-2.72, 7.01, 21.14], [-2.74, 4.45, 21.15], [-0.51, 5.74, 20.35], [-4.95, 8.25, 20.33], [-5.96, 10.68, 19.62], [-9.54, 13.39, 19.44], [-3.32, 11.05, 19.0], [-1.94, 8.26, 18.99]], "relaxed_positions_A": [[-6.08, 12.75, 7.23], [-4.04, 10.8, 7.26], [-4.05, 3.55, 7.64], [-6.07, 10.49, 9.2], [-6.08, 3.13, 9.86], [-4.04, 11.21, 10.2], [-4.07, 2.51, 11.9], [-6.1, 10.64, 12.33], [-6.1, 3.31, 12.75], [-5.82, 4.88, 14.39], [-3.84, 2.68, 14.91], [-6.21, 11.72, 15.67], [-5.59, 12.11, 17.96], [-8.23, 10.89, 17.79], [-3.71, 3.32, 17.73], [-4.05, 7.6, 7.23], [-2.01, 5.65, 7.26], [-2.02, 8.71, 7.64], [-4.04, 5.34, 9.2], [-4.05, 8.29, 9.86], [-2.0, 6.05, 10.2], [-2.03, 7.66, 11.9], [-4.07, 5.49, 12.33], [-4.07, 8.46, 12.75], [-4.78, 10.08, 14.49], [-2.0, 7.93, 14.82], [-4.04, 6.07, 15.85], [-5.53, 7.0, 17.69], [-6.04, 4.42, 16.93], [-1.72, 9.83, 17.13], [-2.02, 2.45, 7.23], [-10.14, 5.65, 7.26], [-10.15, 8.71, 7.64], [-2.0, 10.49, 9.2], [-2.02, 3.13, 9.86], [-10.13, 6.05, 10.2], [0.0, 2.51, 11.9], [-2.03, 10.64, 12.33], [-2.03, 3.31, 12.75], [-2.1, 5.1, 14.36], [-10.09, 7.82, 14.79], [-2.54, 10.66, 15.04], [-1.79, 1.91, 16.86], [-4.71, 9.51, 17.06], [-9.99, 8.68, 17.45], [-10.15, 12.75, 7.23], [-8.11, 10.8, 7.26], [-8.12, 13.86, 7.64], [-10.13, 10.49, 9.2], [-10.15, 13.44, 9.86], [-8.1, 11.21, 10.2], [-8.13, 12.81, 11.9], [-10.16, 10.64, 12.33], [-10.16, 13.61, 12.75], [-0.2, 10.01, 15.16], [-8.31, 13.03, 14.76], [-9.83, 10.71, 15.27], [-0.04, 7.88, 17.22], [-1.7, 5.41, 16.97], [-7.33, 13.73, 18.91], [-8.11, 7.6, 7.23], [-6.07, 5.65, 7.26], [-6.08, 8.71, 7.64], [-8.1, 5.34, 9.2], [-8.12, 8.29, 9.86], [-6.07, 6.05, 10.2], [-6.1, 7.66, 11.9], [-8.13, 5.49, 12.33], [-8.13, 8.46, 12.75], [-7.56, 9.95, 14.78], [-6.15, 7.59, 14.67], [-8.08, 5.66, 15.24], [-7.69, 8.02, 16.73], [-9.24, 5.78, 17.82], [-7.08, 8.32, 19.0], [-1.98, 10.89, 33.16], [-3.41, 3.16, 33.16], [-9.61, 5.74, 32.72], [-5.94, 3.17, 32.72], [-4.86, 5.74, 31.96], [-0.52, 3.16, 31.96], [-7.77, 7.03, 31.21], [-7.77, 4.45, 31.21], [-2.69, 1.88, 31.08], [-2.69, 9.6, 31.08], [-0.5, 0.59, 30.32], [-4.88, 3.16, 30.32], [-6.11, 5.74, 29.56], [-9.44, 8.31, 29.56], [-3.48, 5.74, 28.94], [-1.89, 3.17, 28.94], [-7.0, 13.47, 28.38], [-8.55, 5.74, 28.38], [-4.35, 3.16, 27.81], [-1.02, 0.59, 27.81], [-9.99, 8.31, 26.93], [-5.55, 5.75, 26.93], [-2.69, 9.6, 26.18], [-2.69, 1.88, 26.18], [-7.77, 4.46, 26.18], [-7.77, 7.03, 26.18], [-5.55, 3.17, 25.42], [-9.99, 5.74, 25.42], [-1.02, 3.17, 24.54], [-4.36, 5.74, 24.54], [-8.54, 8.32, 24.0], [-7.0, 5.74, 23.99], [-1.91, 10.87, 23.38], [-3.49, 3.21, 23.38], [-9.47, 5.72, 22.86], [-6.1, 3.19, 22.78], [-4.92, 5.75, 21.96], [-0.46, 3.19, 21.99], [-7.81, 7.05, 21.3], [-7.84, 4.47, 21.2], [-2.71, 1.89, 21.27], [-2.72, 9.61, 21.18], [-0.51, 0.56, 20.49], [-4.92, 3.19, 20.29], [-6.21, 5.83, 19.61], [-9.36, 8.39, 19.64], [-3.6, 5.75, 19.07], [-1.74, 3.08, 19.18], [-1.98, 5.74, 33.16], [-3.41, 8.31, 33.16], [-9.61, 10.89, 32.72], [-5.94, 8.32, 32.72], [-4.86, 10.89, 31.96], [-0.52, 8.31, 31.96], [-7.77, 12.18, 31.21], [-7.77, 9.6, 31.21], [-2.69, 7.03, 31.08], [-2.69, 4.45, 31.08], [-0.5, 5.74, 30.32], [-4.88, 8.31, 30.32], [-6.11, 10.89, 29.56], [-9.44, 13.47, 29.56], [-3.48, 10.89, 28.94], [-1.89, 8.32, 28.94], [-7.0, 8.32, 28.38], [-8.55, 10.89, 28.38], [-4.35, 8.31, 27.81], [-1.02, 5.74, 27.81], [-9.99, 13.46, 26.93], [-5.55, 10.9, 26.93], [-2.69, 4.45, 26.18], [-2.69, 7.03, 26.18], [-7.77, 9.61, 26.18], [-7.77, 12.18, 26.18], [-5.55, 8.32, 25.42], [-9.99, 10.89, 25.42], [-1.02, 8.32, 24.54], [-4.36, 10.89, 24.54], [-8.55, 13.46, 23.98], [-7.0, 10.9, 23.98], [-1.91, 5.74, 23.37], [-3.46, 8.3, 23.37], [-9.46, 10.92, 22.81], [-6.07, 8.31, 22.83], [-4.89, 10.91, 22.01], [-0.48, 8.31, 21.95], [-7.78, 12.18, 21.17], [-7.75, 9.63, 21.27], [-2.68, 7.01, 21.18], [-2.7, 4.46, 21.2], [-0.47, 5.72, 20.37], [-4.9, 8.28, 20.38], [-5.92, 10.72, 19.68], [-9.53, 13.37, 19.51], [-3.29, 11.07, 19.0], [-1.93, 8.31, 19.04]], "largest_force_eV_per_A": 0.047}, "notes_on_the_results": {"warnings": ["The joined cell has rearranged, moving an atom of Ni in ThNi₂ by 1.9 Å, and another search could end elsewhere.", "The crystals have begun to react or mix, and the values include that. These atoms have lost at least half of their shortest bonds to their own crystal, and are bonded to the other: 1 Ni of ThNi₂ (from Ni to Si).", "In the joined cell, through much of the slab of ThNi₂, some distances between neighbours have changed by about 0.5 Å beyond any strain, so it may no longer have the structure that is named."]}, "run_times": ["structure search with the learned potential PET-MAD and D3 (171 atoms): 330 s on 16 vCPUs (Intel Xeon).", "r²SCAN+rVV10 relaxation of a slab in our DFT code, 7 runs (75 to 171 atoms): 55 to 1,629 s each on 16 vCPUs (Intel Xeon).", "r²SCAN+rVV10 single point of a slab in our DFT code, 3 runs (171 atoms): 456 to 595 s each on 60 vCPUs (Intel Xeon).", "r²SCAN+rVV10 single point of a slab in our DFT code, 4 runs (75 to 96 atoms): 99 to 231 s each on 16 vCPUs (Intel Xeon)."]}